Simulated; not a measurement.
{"material": "Os(0001) on CeO₂(111) (fluorite structure)", "family": "metal films on oxides and halides", "design": {"metal": "Os(0001)", "substrate": "CeO2(111)"}, "interface": "Os(0001) on CeO₂(111) (fluorite structure)", "metal_structure": "hcp", "model": "A clean film on a clean face, at 0 K. It is strained to a common cell with at least six of its atoms to a layer, and never to a smaller one or a multiple of that, even where the two lattices match, so it usually meets the face at many different sites. The work of adhesion is the work to part them, or twice the metal's surface energy if that is less. The contact angle follows from it by the Young–Dupré equation.", "method": "r²SCAN+rVV10 with PAW at 450 eV, in the DFT code. The learned potential PET-MAD searched for the face's reconstruction and the film's placing, and DFT relaxed the lowest that it found, with the ceramic's lower half held and the film's outer layers rigid. There is no dipole correction. Each material's crystal and surface energy, and an insulator's band edges, were calculated once beforehand, and aren't among this design's timed runs.", "check_against_measurements": {"summary": "The work of adhesion was compared with published wetting, mostly read at second hand (Harding 1970, Ogino 1973, Li 1992, Gladkikh 2015, and others). Nearly all is of liquid drops, whose works were divided by 0.78, the median ratio of the liquids' measured tensions to the calculated surface energies. On 46 pairs, changes were 0.73 J/m² off, against 0.84 for predicting none, but changes of substrate alone were no better than predicting none, and Fe, Co and Ni on silica came out about 1 J/m² too low. So the least change is supported only for a change of metal. A single contact angle, fitted to all pairs, does better, at 0.60. Pairs that reacted in the laboratory were left out, though some are allowed here, such as Ti on MgO. The angle was not scored, and the height and the barrier are unchecked. Three pairs that were found later, on Y₂O₃ and BaTiO₃, were missed by 0.4 to 0.6 J/m², and leave those figures nearly as they are. Only 16 of the listed crystals were compared, so the rest are unchecked, as are films of Sb, Bi and compounds.", "properties": {"work of adhesion": {"bar": "missed, with an error in a change of 0.73 J/m² where at most 0.45 was allowed, and 73% of signs right where 80% were needed", "least_change_taken_as_resolved": "0.8 J/m²"}}, "failed": {"a work of adhesion's change between two substrates": "an error in a change of 0.68 J/m², against a bar of 0.45 and 0.60 for predicting no change"}}, "known_limit": "The work to part is the strained film's, while the metal's surface energy is the unstrained one. The contact angle, the cap on the work of adhesion and any interface energy therefore mix the two, and may be biased where the strain changes the film's area by over 5%, as it does in this cell. The size of that bias wasn't calculated.", "warnings": ["A barrier below about 1 eV may be no barrier at all, since r²SCAN's Fermi level stops near its own conduction edge, which lies up to 0.8 eV below HSE06's.", "There is no Hubbard U, and no spin unless the metal is a magnet, so electrons that pass to the oxide's cations are poorly described."], "work_of_adhesion_J_per_m2": 1.87, "work_to_part_J_per_m2": 1.87, "work_to_part_before_sides_relax_J_per_m2": 2.37, "work_to_part_by_PET_MAD_J_per_m2": 1.7, "given_back_as_sides_relax_J_per_m2": {"film": 0.16, "ceramic": 0.34}, "contact_angle_degrees": 119, "metal_surface_energy_J_per_m2": 3.64, "ceramic_surface_energy_mean_of_both_faces_J_per_m2": 1.06, "first_layer_above_highest_ceramic_atom_angstrom": 1.97, "first_layer_to_nearest_ceramic_atom": {"Os–O": {"least_angstrom": 2.0, "mean_angstrom": 2.45, "film_atoms": 13, "film_atoms_near_the_least": 7, "near_means_within_angstrom": 0.35}, "Os–Ce": {"least_angstrom": 3.1, "mean_angstrom": 3.34, "film_atoms": 13, "film_atoms_near_the_least": 9, "near_means_within_angstrom": 0.35}}, "in_the_top_angstrom_of_a_cell_of_the_bare_face": "1 O and 1 Ce", "area_angstrom2": 89.1, "film_principal_strains": [0.0302, 0.0302], "angle_as_laid_between_film_shortest_in_plane_bond_and_face_shortest_repeat_degrees": 5.2, "k_mesh": [3, 3, 1], "electron_barrier_with_HSE06_edges_eV": 0.84, "ceramic_HSE06_gap_on_its_mesh_eV": 3.7, "barrier_range_over_the_middle_atoms_eV": 0.33, "barrier_definition": "The bulk's HSE06 conduction edge, lined up on the electrostatic potential at the slab's middle atoms, less the slab's r²SCAN+rVV10 Fermi level. The range is the span of those atoms' line-ups. That span is between single sites of a thin, relaxed slab, and isn't the mean's error. In 173 test designs the innermost atoms alone moved the mean by at most about 0.25 eV.", "bulk_HSE06_and_r2SCAN_edges_seconds_on_16_CPUs": 5, "structure_relaxed_by_PET_MAD": {"cell_angstrom": [[-1.917, 9.959, 0.0], [-7.666, -6.639, 0.0], [0.0, 0.0, 27.4]], "elements": ["O", "O", "O", "O", "O", "O", "O", "Ce", "Ce", "Ce", "Ce", "Ce", "Ce", "Ce", "O", "O", "O", "O", "O", "O", "O", "O", "O", "O", "O", "O", "O", "O", "Ce", "Ce", "Ce", "Ce", "Ce", "Ce", "Ce", "O", "O", "O", "O", "O", "O", "O", "O", "O", "O", "O", "O", "O", "O", "Ce", "Ce", "Ce", "Ce", "Ce", "Ce", "Ce", "O", "O", "O", "O", "O", "O", "O", "Os", "Os", "Os", "Os", "Os", "Os", "Os", "Os", "Os", "Os", "Os", "Os", "Os", "Os", "Os", "Os", "Os", "Os", "Os", "Os", "Os", "Os", "Os", "Os", "Os", "Os", "Os", "Os", "Os", "Os", "Os", "Os", "Os", "Os", "Os", "Os", "Os", "Os", "Os", "Os", "Os", "Os", "Os", "Os", "Os", "Os", "Os", "Os", "Os", "Os", "Os", "Os"], "positions_angstrom": [[-3.835, 2.213, 5.5], [-1.918, 5.532, 5.5], [-7.668, 2.213, 5.5], [-1.918, -1.107, 5.5], [-7.668, -4.427, 5.5], [-5.751, -1.107, 5.5], [-5.751, 5.532, 5.5], [-5.751, 1.107, 6.263], [-3.835, 4.426, 6.263], [-1.918, 7.746, 6.263], [-3.835, -2.213, 6.263], [-1.918, 1.107, 6.263], [-7.668, -2.213, 6.263], [-7.668, 4.426, 6.263], [-7.668, -0.0, 7.05], [-5.751, 3.319, 7.05], [-3.834, 6.639, 7.05], [-5.751, -3.32, 7.05], [-3.834, -0.0, 7.05], [-1.918, 3.319, 7.05], [-0.001, -0.0, 7.05], [-5.751, 1.106, 8.576], [-3.834, 4.426, 8.576], [-1.918, 7.745, 8.576], [-3.834, -2.214, 8.576], [-1.918, 1.106, 8.576], [-7.668, -2.214, 8.576], [-7.668, 4.426, 8.576], [-7.666, 0.0, 9.373], [-5.75, 3.32, 9.373], [-3.833, 6.639, 9.373], [-5.75, -3.32, 9.373], [-3.833, 0.0, 9.373], [-1.917, 3.32, 9.373], [0.0, 0.0, 9.373], [-3.824, 2.248, 10.234], [-1.891, 5.509, 10.237], [-7.664, 2.214, 10.203], [-1.878, -1.094, 10.179], [-7.701, -4.435, 10.236], [-5.778, -1.08, 10.178], [-5.758, 5.495, 10.179], [-7.696, 0.078, 11.863], [-5.803, 3.26, 11.868], [-3.851, 6.626, 11.701], [-5.756, -3.298, 11.7], [-3.812, -0.005, 11.697], [-1.92, 3.323, 11.94], [0.083, -0.013, 11.862], [-3.826, 2.176, 12.565], [-1.955, 5.545, 12.571], [-7.669, 2.212, 12.532], [-1.933, -1.134, 12.482], [-7.646, -4.4, 12.569], [-5.72, -1.102, 12.481], [-5.771, 5.564, 12.485], [-5.523, 0.942, 13.506], [-3.99, 4.618, 13.508], [-2.174, 7.642, 13.511], [-3.836, -2.205, 13.382], [-1.994, 0.89, 13.494], [-7.438, -2.165, 13.503], [-7.644, 4.714, 13.521], [-10.516, 0.874, 15.467], [-8.964, 3.153, 15.596], [-11.755, 3.549, 15.454], [-4.494, 5.121, 15.461], [-7.427, 5.383, 15.471], [-10.192, 5.732, 15.607], [-5.305, 12.636, 15.604], [-5.756, 7.766, 15.393], [-8.683, 8.002, 15.458], [-11.35, 8.268, 15.609], [-6.989, 10.412, 15.467], [-7.815, 0.659, 15.596], [-6.23, 2.904, 15.598], [-9.169, 1.55, 17.611], [-7.52, 3.879, 17.615], [-10.349, 4.095, 17.615], [-10.793, -0.721, 17.576], [-5.898, 6.163, 17.514], [-8.676, 6.421, 17.576], [-11.507, 6.664, 17.668], [-4.291, 8.451, 17.51], [-7.075, 8.698, 17.511], [-9.856, 8.951, 17.616], [-5.463, 10.977, 17.573], [-8.244, 11.246, 17.613], [-4.726, 3.629, 17.618], [-10.62, 0.876, 19.744], [-8.998, 3.174, 19.744], [-11.799, 3.43, 19.744], [-4.575, 5.217, 19.744], [-7.376, 5.473, 19.744], [-10.177, 5.728, 19.744], [-5.312, 12.623, 19.744], [-5.754, 7.771, 19.744], [-8.556, 8.026, 19.744], [-11.357, 8.282, 19.744], [-6.934, 10.325, 19.744], [-7.818, 0.621, 19.744], [-6.197, 2.919, 19.744], [-9.145, 1.557, 21.9], [-7.524, 3.856, 21.9], [-10.325, 4.111, 21.9], [-10.767, -0.741, 21.9], [-5.902, 6.154, 21.9], [-8.703, 6.409, 21.9], [-11.504, 6.664, 21.9], [-4.28, 8.452, 21.9], [-7.081, 8.707, 21.9], [-9.882, 8.963, 21.9], [-5.46, 11.006, 21.9], [-8.261, 11.261, 21.9], [-4.722, 3.6, 21.9]]}, "structure_relaxed_by_DFT": {"cell_angstrom": [[-1.917, 9.959, 0.0], [-7.666, -6.639, 0.0], [0.0, 0.0, 27.4]], "elements": ["O", "O", "O", "O", "O", "O", "O", "Ce", "Ce", "Ce", "Ce", "Ce", "Ce", "Ce", "O", "O", "O", "O", "O", "O", "O", "O", "O", "O", "O", "O", "O", "O", "Ce", "Ce", "Ce", "Ce", "Ce", "Ce", "Ce", "O", "O", "O", "O", "O", "O", "O", "O", "O", "O", "O", "O", "O", "O", "Ce", "Ce", "Ce", "Ce", "Ce", "Ce", "Ce", "O", "O", "O", "O", "O", "O", "O", "Os", "Os", "Os", "Os", "Os", "Os", "Os", "Os", "Os", "Os", "Os", "Os", "Os", "Os", "Os", "Os", "Os", "Os", "Os", "Os", "Os", "Os", "Os", "Os", "Os", "Os", "Os", "Os", "Os", "Os", "Os", "Os", "Os", "Os", "Os", "Os", "Os", "Os", "Os", "Os", "Os", "Os", "Os", "Os", "Os", "Os", "Os", "Os", "Os", "Os", "Os", "Os"], "positions_angstrom": [[-3.835, 2.213, 5.5], [-1.918, 5.532, 5.5], [-7.668, 2.213, 5.5], [-1.918, -1.107, 5.5], [-7.668, -4.427, 5.5], [-5.751, -1.107, 5.5], [-5.751, 5.532, 5.5], [-5.751, 1.107, 6.263], [-3.835, 4.426, 6.263], [-1.918, 7.746, 6.263], [-3.835, -2.213, 6.263], [-1.918, 1.107, 6.263], [-7.668, -2.213, 6.263], [-7.668, 4.426, 6.263], [-7.668, -0.0, 7.05], [-5.751, 3.319, 7.05], [-3.834, 6.639, 7.05], [-5.751, -3.32, 7.05], [-3.834, -0.0, 7.05], [-1.918, 3.319, 7.05], [-0.001, -0.0, 7.05], [-5.751, 1.106, 8.576], [-3.834, 4.426, 8.576], [-1.918, 7.745, 8.576], [-3.834, -2.214, 8.576], [-1.918, 1.106, 8.576], [-7.668, -2.214, 8.576], [-7.668, 4.426, 8.576], [-7.666, 0.0, 9.373], [-5.75, 3.32, 9.373], [-3.833, 6.639, 9.373], [-5.75, -3.32, 9.373], [-3.833, 0.0, 9.373], [-1.917, 3.32, 9.373], [0.0, 0.0, 9.373], [-3.822, 2.24, 10.238], [-1.901, 5.509, 10.239], [-7.666, 2.213, 10.19], [-1.896, -1.1, 10.178], [-7.697, -4.428, 10.238], [-5.768, -1.095, 10.178], [-5.753, 5.512, 10.18], [-7.683, 0.062, 11.819], [-5.796, 3.278, 11.823], [-3.837, 6.633, 11.721], [-5.753, -3.318, 11.72], [-3.827, -0.002, 11.714], [-1.918, 3.32, 11.917], [0.06, -0.017, 11.82], [-3.823, 2.179, 12.547], [-1.948, 5.539, 12.552], [-7.666, 2.211, 12.46], [-1.929, -1.142, 12.47], [-7.649, -4.402, 12.55], [-5.714, -1.1, 12.47], [-5.775, 5.56, 12.473], [-5.597, 1.005, 13.508], [-4.016, 4.59, 13.47], [-2.074, 7.669, 13.518], [-3.835, -2.209, 13.368], [-1.972, 0.867, 13.457], [-7.434, -2.134, 13.46], [-7.663, 4.603, 13.527], [-10.522, 0.863, 15.446], [-8.945, 3.166, 15.567], [-11.772, 3.557, 15.435], [-4.478, 5.122, 15.441], [-7.434, 5.387, 15.449], [-10.216, 5.734, 15.581], [-5.292, 12.648, 15.579], [-5.756, 7.763, 15.37], [-8.687, 7.98, 15.438], [-11.348, 8.244, 15.583], [-6.981, 10.408, 15.444], [-7.842, 0.668, 15.566], [-6.233, 2.875, 15.57], [-9.177, 1.548, 17.559], [-7.518, 3.881, 17.562], [-10.351, 4.09, 17.575], [-10.789, -0.727, 17.544], [-5.899, 6.159, 17.482], [-8.682, 6.414, 17.543], [-11.508, 6.66, 17.63], [-4.293, 8.45, 17.48], [-7.079, 8.695, 17.48], [-9.859, 8.949, 17.577], [-5.468, 10.978, 17.539], [-8.244, 11.235, 17.558], [-4.728, 3.624, 17.578], [-10.623, 0.873, 19.651], [-9.001, 3.171, 19.651], [-11.802, 3.426, 19.651], [-4.578, 5.214, 19.651], [-7.379, 5.469, 19.651], [-10.18, 5.725, 19.651], [-5.315, 12.619, 19.651], [-5.758, 7.768, 19.651], [-8.559, 8.023, 19.651], [-11.36, 8.278, 19.651], [-6.937, 10.321, 19.651], [-7.822, 0.617, 19.651], [-6.2, 2.916, 19.651], [-9.148, 1.554, 21.807], [-7.527, 3.852, 21.807], [-10.328, 4.107, 21.807], [-10.77, -0.744, 21.807], [-5.905, 6.15, 21.807], [-8.706, 6.406, 21.807], [-11.507, 6.661, 21.807], [-4.283, 8.448, 21.807], [-7.084, 8.704, 21.807], [-9.886, 8.959, 21.807], [-5.463, 11.002, 21.807], [-8.264, 11.257, 21.807], [-4.725, 3.597, 21.807]]}, "notes_on_the_results": {"warnings": ["The ceramic's top, from which the height is taken, is at its highest O, and 0.28 Å above the bare face's. Of the atoms in its outer 1 Å, 7 of 7 O have risen by 0.12 to 0.28 Å. The rest have kept their heights within 0.1 Å."]}, "run_times": ["search of a film's placings with PET-MAD (115 atoms): 121 s on 16 vCPUs (AMD EPYC).", "r²SCAN+rVV10 relaxation of a slab, 3 runs (63 to 115 atoms): 507 to 4,625 s each on 16 vCPUs (AMD EPYC).", "r²SCAN+rVV10 relaxation of a slab, 2 runs (52 atoms): 80 to 192 s each on 16 vCPUs (AMD EPYC).", "r²SCAN+rVV10 levels of a slab (115 atoms): 844 s on 16 vCPUs (AMD EPYC)."]}